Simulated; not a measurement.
{"formula": "Cs2NbSe2S", "space_group": "C2/m", "property": "spin–orbit splittings at the band edges", "method": {"name": "r²SCAN with spin–orbit coupling", "program": "dft", "known_error": "In our tests on 11 semiconductors with no atom heavier than tellurium, r²SCAN's split-off energies were typically 5% under the measured ones (in Carrier and Wei, arXiv:cond-mat/0403409), while its gaps are usually too narrow, and its spin splittings have had only one test against measurement (Sakano et al., arXiv:1205.3005)."}, "notes": ["The bands, and so the gap, were made self-consistent with spin–orbit coupling, with no atom moved.", "The crystal has an inversion, which with time reversal keeps every level twofold, so no band's spins are split.", "Coordinates of k are in the reciprocal axes of the conventional cell.", "The remaining notes are on the crystal's structure and ground state.", "The gap in r²SCAN+rVV10 is typically 20 to 30% too narrow, by our tests."], "values": {"r²SCAN_gap_without_the_coupling_eV": 1.15, "r²SCAN_gap_with_the_coupling_eV": 1.15, "valence_top_at": "zone-boundary point k = (0.5, 0.5, −0.5)", "conduction_bottom_at": "Γ", "valence_spin_splitting_meV": 0, "valence_spin_splitting_coefficient_α_eV_Å": 0, "conduction_spin_splitting_meV": 0, "conduction_spin_splitting_coefficient_α_eV_Å": 0}, "structure": {"cell": {"a": 14.451, "b": 7.449, "c": 10.415, "beta": 126.61}, "sites": [["Cs", "4i", 0.0809, 0, 0.3485], ["Cs", "4i", 0.2853, 0, 0.1795], ["Nb", "4i", 0.3963, 0, 0.8368], ["Se", "4i", 0.206, 0, 0.7721], ["Se", "4i", 0.3986, 0, 0.6079], ["S", "4g", 0, 0.2477, 0]], "relaxed_in": "r²SCAN+rVV10", "starting_structure": "a calculated one from the Open Quantum Materials Database"}, "ground_state": {"method": "r²SCAN+rVV10", "program": "dft", "energy_above_hull_meV_per_atom": 34, "magnetic_order": "none"}, "notes_on_the_results": {"notes": ["Without the coupling, neither edge is a threefold level that lies clear of the other bands, so no split-off energy is given.", "The remaining notes are on the crystal's structure and ground state.", "The crystal's relaxation began in space group P-1 with 12 atoms in the primitive cell, and ended within 0.03 Å of the higher symmetry of space group C2/m."]}, "run_times": {"this_property": ["r²SCAN single point (12 atoms, 3×3×3 k-mesh): 18 s on 4 vCPUs (Intel Xeon).", "r²SCAN single point (12 atoms, 100 k-points): 12 s on 16 vCPUs (Intel Xeon).", "r²SCAN single point with band energies, 2 runs (12 atoms, 3×3×3 k-mesh): 7 s (bands at 120 k-points) and 14 s (bands at 66 k-points) on 16 vCPUs.", "r²SCAN single point with band energies (12 atoms, 3×3×3 k-mesh, bands at 15 k-points): 28 s on 4 vCPUs (Intel Xeon).", "r²SCAN+SOC single point with band energies (12 atoms, 3×3×3 k-mesh, with a search for the band edges over many further k-points): 35 s on 16 vCPUs (Intel Xeon).", "Together these used 21 vCPU-minutes."]}}